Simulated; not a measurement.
{"formula": "CoNiPt4", "space_group": "P4/mmm", "property": "orbital make-up of the electronic states", "method": {"name": "r²SCAN, with Löwdin's projections of the states", "program": "our DFT code", "known_error": "In our tests on 61 crystals, our DFT code and VASP agreed within 0.05 eV on a centre and 1 point on a share nine times in ten, but another choice of orbitals often changes a share by 10 to 60% of itself, and typically moves a centre by 0.1 eV, or by 0.3 for an early metal's d and 0.7 for a metal's p."}, "notes": ["Our DFT code projects the states on free atoms' orbitals, made orthogonal by Löwdin's method, and our own script averages over energy, so counts and shares are approximate.", "A shell's centre is the mean energy of the middle 80% of its filled states, over all its element's atoms, and its marks are the means around their 10% and 90% points. Its count includes its share of the bonds, so a formally empty shell has one too.", "Energies are from the Fermi level, and states are counted down to −12 eV. A shell may have gaps between its marks, so its centre is a mean and needn't be a level. Weight in a distant band can pull a mark far out, and the centre too.", "Densities of states are of both spins, and are converged to about 5%, except beside narrow peaks and in dips. Those at the Fermi level are averaged over about 0.1 eV, so beside a steep edge they take in its tail.", "The rest of the states lies in shells that aren't named, such as most elements' outer s, or in no orbital, as between the atoms. Most metals' empty p shells aren't projected on, so their neighbours' counts and shares take in part of that weight.", "These states are calculated without spin–orbit coupling, which would split Pt 5d.", "The remaining notes are on the crystal's structure and ground state.", "r²SCAN puts the magnetic metals Cr, Fe and Co too low in energy beside many of their compounds, so one that has been made can seem unstable, most of all where that element is among its competing phases.", "r²SCAN can give a metal moments that are too large, or that the real one lacks, and can choose the wrong order."], "structure": {"cell": {"a": 2.722, "c": 11.287}, "sites": [["Co", "1a", 0, 0, 0], ["Ni", "1d", 0.5, 0.5, 0.5], ["Pt", "2g", 0, 0, 0.3451], ["Pt", "2h", 0.5, 0.5, 0.1588]], "relaxed_in": "r²SCAN", "starting_structure": "a calculated one from the Alexandria database"}, "values": {"filled_shells": {"Co 3d": {"electrons_per_atom": 7.6, "centre_eV": -2.87, "lower_mark_eV": -5.2, "upper_mark_eV": -0.7}, "Ni 3d": {"electrons_per_atom": 8.7, "centre_eV": -2.36, "lower_mark_eV": -4.7, "upper_mark_eV": -0.7}, "Pt 5d": {"electrons_per_atom": 9.0, "centre_eV": -3.51, "lower_mark_eV": -6.1, "upper_mark_eV": -0.9}}, "states_at_the_fermi_level_per_eV_per_atom": 0.8, "mean_states_per_eV_per_atom_in_ranges_from_the_fermi_level": {"−1.5 to 0 eV": 1.35, "−0.3 to 0 eV": 0.79, "0 to 0.3 eV": 0.84, "0 to 1.5 eV": 0.7}, "shares_at_the_fermi_level_percent": {"Pt 5d": 42, "Co 3d": 25, "Ni 3d": 22, "the rest": 11}, "states_at_the_fermi_level_per_eV_per_atom_of_its_element": {"Co 3d": 1.22, "Ni 3d": 1.05, "Pt 5d": 0.5}}, "ground_state": {"method": "r²SCAN", "program": "our DFT code", "energy_above_hull_meV_per_atom": 4, "magnetic_order": "ferromagnetic"}, "notes_on_the_results": {"notes": ["Within 1.5 eV of the Fermi level the density of states, per eV and atom and averaged over about 0.1 eV, is highest (1.82) at −1.30 eV. Within 1.5 eV of the Fermi level it is lowest (0.30) at the upper end of that range."]}, "run_times": {"this_property": ["Our DFT code, r²SCAN single point with density of states (6 atoms, 676 k-points, 3,456-point k-mesh for the density of states, spin-polarised): 34 s on 16 vCPUs (AMD EPYC)."]}}